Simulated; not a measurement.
{"formula": "BaMg5Au3", "space_group": "Cmcm", "property": "Bader charges", "method": {"name": "r²SCAN, with Bader's analysis of the density", "program": "our DFT code", "known_error": "In our tests on over 100 crystals, our DFT code's and VASP's mean charges of an element differed by 0.01 e in the median, and by about 0.3 e at most, in perchlorates, where our DFT code's match a calculation with all the electrons."}, "notes": ["Sites are numbered by element in the order of the structure's list, and are given only where an element's atoms differ by 0.05 e or more.", "A Bader charge is not an oxidation state: in a salt it's usually smaller, and in an alloy it also counts how the atoms share the space.", "Our own script averages the atoms' charges, and gives any maximum of the density on a bond between two like atoms of a non-metal or metalloid to those atoms.", "Electrons between the atoms, as in an electride, count as an atom's unless the density has a maximum there.", "The values leave out spin–orbit coupling."], "structure": {"cell": {"a": 4.364, "b": 14.361, "c": 13.602}, "sites": [["Ba", "4c", 0, 0.1646, 0.25], ["Mg", "4a", 0, 0, 0], ["Mg", "8f", 0, 0.1986, 0.5596], ["Mg", "8f", 0, 0.4417, 0.1442], ["Au", "4c", 0, 0.8778, 0.25], ["Au", "8f", 0, 0.3853, 0.547]], "relaxed_in": "r²SCAN", "starting_structure": "a calculated one from the Alexandria database"}, "values": {"mean_charges_e": {"Ba": 1.32, "Mg": 1.44, "Au": -2.85}, "charges_of_unlike_sites_e": {"Au1": -2.76, "Au2": -2.89}, "mean_basin_volumes_Å3": {"Ba": 30.3, "Mg": 8.0, "Au": 47.7}}, "ground_state": {"method": "r²SCAN", "program": "our DFT code", "energy_above_hull_meV_per_atom": 21, "magnetic_order": "none"}, "run_times": {"this_property": ["Our DFT code, r²SCAN single point with Bader charges (18 atoms, 240 k-points): 24 s on 16 vCPUs (AMD EPYC)."]}}